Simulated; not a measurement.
{"formula": "ScCl3", "space_group": "R-3", "property": "lattice thermal conductivity", "of": {"temperature_K": 600}, "method": {"name": "the phonons' Boltzmann equation with three-phonon, four-phonon and isotope scattering, and wave-like tunnelling between branches, on forces from r²SCAN+rVV10", "program": "The DFT code, phono3py 4.13 and FourPhonon 1.3, with our own scripts for the force constants", "known_error": "In our test of r²SCAN+rVV10 near 300 K on 14 crystals of layers or chains, and none of molecules, it was typically a factor of 1.4 from the measured value, and mostly too high."}, "notes": ["The conductivity is a mean over directions, for the perfect lattice as it is at 0 K, whether or not that survives to this temperature.", "The force constants were fitted to the forces in 170 randomly displaced supercells, with Born charges found by perturbation theory with r²SCAN.", "The strongest bonds set the cubic forces' share, which says little of a loosely held atom.", "The carriers' medians are weighted by the heat that each mode carries, and that of the free path needn't be the product of the other two. These medians follow whichever modes still carry the heat, so more scattering can raise them.", "Branches are counted from the lowest at each wavevector.", "The phonons' mesh has 1,089 wavevectors, and a listed mode's share of the heat is that of all its equivalent wavevectors together. The modes nearest Γ also stand for the longer waves that the mesh misses, so their shares, and those of the lowest frequencies, depend on the mesh. The four-phonon rates are sampled at random, so the lifetime and share of a mode that is scattered mostly that way can be far off.", "Tunnelling between branches is in the conductivity, and is left out of the shares of the heat and of the medians.", "Wavevectors q are in the reciprocal axes of the conventional cell.", "The remaining notes are on the crystal's structure and ground state.", "The gap of a halide in r²SCAN+rVV10 is typically 25 to 35% too narrow, by our tests."], "caution": "Some of these results are doubtful; see the notes after them.", "structure": {"cell": {"a": 6.346, "c": 17.579}, "sites": [["Sc", "6c", 0, 0, 0.1665], ["Cl", "18f", -0.0005, 0.3555, 0.5803]], "relaxed_in": "r²SCAN+rVV10", "starting_structure": "a measured one from the Crystallography Open Database"}, "values": {"conductivity_W_per_m_K": 1.3, "conductivity_by_axis_W_per_m_K": {"a": 1.8, "b": 1.8, "c": null}, "isotopically_pure_conductivity_W_per_m_K": 1.3, "conductivity_in_100_nm_grains_W_per_m_K": 1.2, "frequency_below_which_heat_is_carried_in_100_nm_grains_cm-1": {"50%": 51, "90%": 143}, "percent_of_heat_by_the_lowest_three_branches_in_100_nm_grains": 73, "lattice_thermal_diffusivity_mm2_per_s": 0.82, "isochoric_heat_capacity_MJ_per_m3_K": 1.59, "heat_carriers": {"median_free_path_nm": 6.8, "median_speed_km_per_s": 2.2, "median_lifetime_ps": 2.8, "percent_of_heat_capacity_that_carries_half_the_heat": 2.1}, "frequency_below_which_heat_is_carried_cm-1": {"50%": 47, "90%": 130}, "percent_of_heat_by_frequency_cm-1": {"0 to 25": 22, "25 to 50": 33, "50 to 75": 20, "75 to 100": 7, "100 to 125": 7, "125 to 150": 2, "150 to 175": 2, "175 to 200": 1, "200 to 225": 0, "225 to 250": 1, "over 250": 5}, "percent_of_heat_by_branch": {"1": 16, "2": 25, "3": 35, "4": 2, "5": 3, "6": 1, "7 to 24": 18}, "modes_that_carry_the_most_heat": [{"branch": 3, "at": "q = (1/11, 0, 0)", "equivalent_wavevectors": 6, "frequency_cm-1": 24, "speed_km_per_s": 4.3, "lifetime_ps": 24, "percent_of_heat": 7.8}, {"branch": 2, "at": "q = (1/11, 0, 0)", "equivalent_wavevectors": 6, "frequency_cm-1": 13, "speed_km_per_s": 2.3, "lifetime_ps": 33, "percent_of_heat": 3.0}, {"branch": 3, "at": "q = (1/11, 0, 1/3)", "equivalent_wavevectors": 6, "frequency_cm-1": 27, "speed_km_per_s": 3.7, "lifetime_ps": 8.7, "percent_of_heat": 2.1}, {"branch": 3, "at": "q = (0, 1/11, 1/3)", "equivalent_wavevectors": 6, "frequency_cm-1": 26, "speed_km_per_s": 3.7, "lifetime_ps": 8.6, "percent_of_heat": 2.0}, {"branch": 3, "at": "q = (1/11, 1/11, 0)", "equivalent_wavevectors": 6, "frequency_cm-1": 40, "speed_km_per_s": 3.9, "lifetime_ps": 8.1, "percent_of_heat": 1.8}, {"branch": 3, "at": "q = (2/11, 0, 0)", "equivalent_wavevectors": 6, "frequency_cm-1": 47, "speed_km_per_s": 4.0, "lifetime_ps": 6.3, "percent_of_heat": 1.4}, {"branch": 2, "at": "q = (1/11, 1/11, 0)", "equivalent_wavevectors": 6, "frequency_cm-1": 23, "speed_km_per_s": 2.4, "lifetime_ps": 16, "percent_of_heat": 1.3}, {"branch": 3, "at": "q = (1/11, 1/11, 1/3)", "equivalent_wavevectors": 6, "frequency_cm-1": 41, "speed_km_per_s": 3.8, "lifetime_ps": 6.2, "percent_of_heat": 1.2}], "heat_capacity_weighted_anharmonic_linewidth_percent_of_frequency": 5.7, "cubic_forces_at_classical_thermal_displacements_percent_of_harmonic": 27, "four_phonon_percent_of_heat_carrying_phonons_scattering": 27, "tunnelling_percent_of_conductivity": 19}, "ground_state": {"method": "r²SCAN+rVV10", "program": "dft", "energy_above_hull_meV_per_atom": 0, "magnetic_order": "none"}, "notes_on_the_results": {"notes": ["The lowest value by direction isn't settled, since much of it is tunnelling between modes, which this method overestimates across weakly bound layers or chains. So only the highest counts as a value.", "The conductivity would be 35% higher without four-phonon scattering, and 3% lower in the relaxation-time approximation.", "Our own correction for the longest sound waves, which phono3py's mesh samples poorly, gives 7% of the conductivity.", "The grains' walls are taken to scatter every phonon. The conductivity in grains includes 0.25 W/(m K) of tunnelling, which was calculated again with the walls' scattering added to the modes' widths.", "Tunnelling isn't calculated again for the mean values without four-phonon scattering and with one isotope of each element, but is held at 0.25 W/(m K).", "By the fitted force constants, the lowest optical mode at Γ is 86 cm⁻¹, with 100% of its kinetic energy on Cl; and the lowest mode of the waves that double the cell, at q = (0, 0, 3/2), is 29 cm⁻¹, moving the atoms mostly perpendicular to c, with 69% of its kinetic energy on Cl and 31% on Sc. Under 40 cm⁻¹ the fit can be off by tens of cm⁻¹, and can hide a weak instability. A mode can be low because its atoms are heavy, so these shares needn't show which atom is held most loosely.", "At 600 K its phonons are strongly damped. Heat then also shifts their frequencies, which is left out, and can change the value by a third or more.", "A separate calculation of its harmonic spectrum, by frozen waves, found no imaginary mode at its own wavevectors."]}, "run_times": {"this_property": ["Drawing of randomly displaced supercells: 2 s on 4 vCPUs (Intel Xeon).", "r²SCAN+rVV10 single point, 138 runs: from 6 s (24 atoms, 4 k-points) to 20 s (40 atoms, 4 k-points) on 4 vCPUs (AMD EPYC), summing to 32 min.", "r²SCAN+rVV10 single point, 36 runs: from 6 s (32 atoms, 2×2×2 k-mesh) to 13 s (40 atoms, 2×2×2 k-mesh) on 16 vCPUs (AMD EPYC), summing to 5.5 min.", "r²SCAN DFPT permittivity and Born charges with their ground state (8 atoms, 4×4×4 k-mesh, further k-points of its own for the field's response): 10 s on 16 vCPUs (AMD EPYC).", "phono3py and FourPhonon, phonon Boltzmann transport with three-phonon scattering and randomly sampled four-phonon processes, after a fit of force constants to given forces (8 atoms, 1,089 three-phonon q-points): 2.2 min on 16 vCPUs (Intel Xeon).", "Together these used 4.2 vCPU-hours."]}}